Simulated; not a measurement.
{"formula": "La3Ni3Cu", "space_group": "Cmcm", "property": "orbital make-up of the electronic states", "method": {"name": "r²SCAN, with Löwdin's projections of the states", "program": "our DFT code", "known_error": "In our tests on 61 crystals, our DFT code and VASP agreed within 0.05 eV on a centre and 1 point on a share nine times in ten, but another choice of orbitals often changes a share by 10 to 60% of itself, and typically moves a centre by 0.1 eV, or by 0.3 for an early metal's d and 0.7 for a metal's p."}, "notes": ["Our DFT code projects the states on free atoms' orbitals, made orthogonal by Löwdin's method, and our own script averages over energy, so counts and shares are approximate.", "A shell's centre is the mean energy of the middle 80% of its filled states, over all its element's atoms, and its marks are the means around their 10% and 90% points. Its count includes its share of the bonds, so a formally empty shell has one too.", "Energies are from the Fermi level, and states are counted down to −12 eV, or −17 for La 5d. A shell may have gaps between its marks, so its centre is a mean and needn't be a level. Weight in a distant band can pull a mark far out, and the centre too.", "Densities of states are of both spins, and are converged to about 5%, except beside narrow peaks and in dips. Those at the Fermi level are averaged over about 0.1 eV, so beside a steep edge they take in its tail.", "The rest of the states lies in shells that aren't named, such as most elements' outer s, or in no orbital, as between the atoms. Most metals' empty p shells aren't projected on, so their neighbours' counts and shares take in part of that weight.", "The d shell of La is wide enough to take in part of the neighbours' states, so its weight in the filled states and at the Fermi level can be too high.", "The f shell of La is empty in the free atom, so its count is mixed in from other states, and its weight in the filled states and at the Fermi level depends much on the projection."], "structure": {"cell": {"a": 4.32, "b": 9.862, "c": 13.426}, "sites": [["La", "4c", 0, -0.003, 0.25], ["La", "8f", 0, 0.2798, 0.1029], ["Ni", "4c", 0, 0.6982, 0.25], ["Ni", "8f", 0, 0.4344, 0.5815], ["Cu", "4a", 0, 0, 0]], "relaxed_in": "r²SCAN", "starting_structure": "a calculated one from the Alexandria database"}, "values": {"filled_shells": {"La 5d": {"electrons_per_atom": 2.5, "centre_eV": -2.1, "lower_mark_eV": -4.1, "upper_mark_eV": -0.3}, "La 4f": {"electrons_per_atom": 0.2, "centre_eV": -1.72, "lower_mark_eV": -3.2, "upper_mark_eV": -0.3}, "Ni 3d": {"electrons_per_atom": 8.9, "centre_eV": -1.86, "lower_mark_eV": -2.8, "upper_mark_eV": -1.0}, "Cu 3d": {"electrons_per_atom": 9.7, "centre_eV": -3.17, "lower_mark_eV": -3.7, "upper_mark_eV": -1.9}}, "states_at_the_fermi_level_per_eV_per_atom": 0.7, "mean_states_per_eV_per_atom_in_ranges_from_the_fermi_level": {"−1.5 to 0 eV": 1.09, "−0.3 to 0 eV": 0.65, "0 to 0.3 eV": 0.83, "0 to 1.5 eV": 0.97}, "shares_at_the_fermi_level_percent": {"La 5d": 50, "Ni 3d": 24, "La 4f": 5, "Cu 3d": 2, "the rest": 19}, "states_at_the_fermi_level_per_eV_per_atom_of_its_element": {"La 5d": 0.81, "La 4f": 0.083, "Ni 3d": 0.4, "Cu 3d": 0.091}}, "ground_state": {"method": "r²SCAN", "program": "our DFT code", "energy_above_hull_meV_per_atom": 3, "magnetic_order": "none"}, "notes_on_the_results": {"notes": ["Within 1.5 eV of the Fermi level the density of states, per eV and atom and averaged over about 0.1 eV, is highest (2.25) at −1.30 eV. It stays above half of that from −2.68 to −1.02 eV, which reaches beyond those 1.5 eV. Within 1.5 eV of the Fermi level it is lowest (0.66) at −0.25 eV."]}, "run_times": {"this_property": ["Our DFT code, r²SCAN single point with density of states (14 atoms, 243 k-points, 1,445-point k-mesh for the density of states): 59 s on 16 vCPUs (AMD EPYC)."]}}